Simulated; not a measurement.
{"formula": "BaAu7Ge2", "space_group": "Cmmm", "property": "relaxed structure and formation energy", "method": {"name": "r²SCAN", "program": "dft", "known_error": "On alloys and other crystals with few anions or none in our tests, it missed measured formation enthalpies by 0.05 eV per atom and volumes by 1.5% on average. Its competing phases and elements may have used any of our builds. Put on one zero, their energies agreed within 0.13 meV per atom in nine of ten, but about one magnetic run in fifty ended in another state."}, "notes": ["A learned potential took the relaxation's first steps, and DFT finished it. No distortion of lower symmetry was looked for, except any that an order of spins or orbitals brings, so the crystal may be unstable against one.", "The values with spin–orbit coupling rest on a further run, with no atom moved. All the others leave it out.", "The hull is built from a list of measured and predicted phases of these elements, in the same method. Most of those were relaxed by a learned potential and then loosely by DFT, which in a few left the potential's cell as it was.", "In our tests the cohesive energies of 22 transition metals missed by 0.4 eV per atom on average, and a compound carries its elements' errors in proportion.", "The states at the Fermi level are averaged over about 0.1 eV.", "A label such as Au1 counts that element's sites, in the structure's order.", "The formation energy is relative to bcc Ba, fcc Au and diamond Ge.", "Our list of phases has no other structure of this formula, so none was compared."], "values": {"formation_energy_eV_per_atom": -0.239, "energy_above_hull_meV_per_atom": 70, "cohesive_energy_eV_per_atom": 3.61, "band_gap_eV": 0.0, "states_at_fermi_level_per_eV_per_atom": 0.27, "unenhanced_sommerfeld_coefficient_mJ_per_K2_per_mol_of_atoms": 0.64, "density_g_per_cm3": 11.96, "volume_Å3_per_atom": 23.07, "magnetic_order": "none", "formation_energy_with_spin_orbit_eV_per_atom": -0.236, "band_gap_with_spin_orbit_eV": 0.0, "states_at_fermi_level_with_spin_orbit_per_eV_per_atom": 0.26, "dimensions_of_bonding": 3, "is_polar": false, "nearest_neighbours_Å": {"Au–Ge": 2.53, "Ba–Au": 3.4}, "neighbours": {"Ba": "10 Au (8 at 3.40 and 2 at 3.79 Å) and 4 Ge at 3.56 Å", "Au1": "2 Ge at 2.74 Å and 8 Au (4 at 2.81 and 4 at 2.85 Å)", "Au2": "2 Ge at 2.53 Å (130° apart), 2 Au at 2.85 Å and 1 Ba at 3.79 Å [5 more Au at 3.36 to 3.39 Å]", "Au3": "2 Ge at 2.53 and 2.84 Å, 3 Au (1 at 2.69, 1 at 2.80 and 1 at 2.81 Å) and 2 Ba at 3.40 Å [2 more Au at 3.39 Å]", "Ge": "7 Au (4 at 2.53, 1 at 2.74 and 2 at 2.84 Å) and 2 Ba at 3.56 Å"}, "lowest_mixture_of_other_formulas": [{"formula": "BaAu5Ge2", "space_group": "Pnma", "share_of_atoms": 0.8, "formation_energy_eV_per_atom": -0.386, "structure_is_from": "the Materials Project"}, {"formula": "Au", "share_of_atoms": 0.2}], "energy_above_that_mixture_meV_per_atom": 70}, "structure": {"cell": {"a": 9.176, "b": 10.934, "c": 4.599}, "sites": [["Ba", "2a", 0, 0, 0], ["Au", "2c", 0.5, 0, 0.5], ["Au", "4i", 0, 0.3462, 0], ["Au", "8q", 0.2308, 0.1232, 0.5], ["Ge", "4j", 0, 0.249, 0.5]], "relaxed_in": "r²SCAN", "before_relaxation": {"source": "a calculated one from the Alexandria database", "space_group": "Cmmm", "cell": {"a": 9.249, "b": 11.114, "c": 4.667}, "sites": [["Ba", "2a", 0, 0, 0], ["Au", "2c", 0.5, 0, 0.5], ["Au", "4i", 0, 0.3452, 0], ["Au", "8q", 0.2315, 0.1231, 0.5], ["Ge", "4j", 0, 0.2485, 0.5]]}}, "notes_on_the_results": {"notes": ["No lower state came from starting with parallel spins."]}, "run_times": {"relaxation_and_ground_state": ["The learned potential PET-MAD, first guess at the structure, which DFT may not use (10 atoms): 10 s on 4 vCPUs (Intel Xeon).", "r²SCAN single point, 5 runs (10 atoms): from 7 s (144 k-points, light settings) to 21 s (144 k-points, spin-polarised, light settings) on 4 vCPUs, summing to 65 s.", "r²SCAN relaxation, 2 runs (10 atoms): 15 s (168 k-points, 5 steps) and 26 s (384 k-points, 4 steps) on 16 vCPUs (Intel Xeon).", "r²SCAN single point with band energies (10 atoms, 216 k-points, bands at 164 k-points): 13 s on 16 vCPUs (AMD EPYC).", "r²SCAN single point with density of states (10 atoms, 105 k-points, 840-point k-mesh for the density of states): 11 s on 16 vCPUs (AMD EPYC).", "r²SCAN+SOC single point with density of states (10 atoms, 105 k-points, 840-point k-mesh for the density of states): 52 s on 16 vCPUs (Intel Xeon).", "Together these used 36 vCPU-minutes."]}}